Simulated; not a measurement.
{"formula": "Na2UPu2Se6", "space_group": "C2/m", "property": "electric field gradients and quadrupole couplings", "method": {"name": "r²SCAN+rVV10", "program": "dft", "known_error": "In our tests on 74 crystals, none a known magnet or with a U, 83 quadrupole couplings lay typically 10% from the measured ones, but small ones can be far off, and in four salts with nearly degenerate d orbitals Fe's Mössbauer splittings were mostly 1.6 to 3 times too large."}, "notes": ["The gradients are for atoms at rest. Vzz is the tensor's principal value of largest size. A coupling is the size of eQVzz/h, for the isotope's tabulated quadrupole moment Q (Stone, IAEA, INDC(NDS)-0833, 2021). A site's number counts its element's sites in the structure's order.", "Spin–orbit coupling is left out, which can move the gradients at and beside U and Pu. In our tests it moved some heavy elements' by next to nothing, and Bi's in Bi₂Se₃ by over half.", "The gradients are those of the magnetic state, whose order, uneven filling of the orbitals or slight distortion can give a site a gradient or an asymmetry that the structure's symmetry forbids. Where it makes a site's atoms differ, the largest is given. An NQR line leaves out the hyperfine field of that order, which would split it.", "The remaining notes are on the crystal's structure and ground state.", "A partly filled 5f shell has several states in r²SCAN, and a calculation can end in one that is up to 0.1 eV per atom above the lowest, with another gap and another ranking of the magnetic orders.", "The ground state's moments on uranium and plutonium are the spins alone, without the orbital moments that spin–orbit coupling brings. The real moments on uranium and plutonium, and their order, may be quite different, or they may vanish.", "r²SCAN puts the filled 5f levels of uranium and plutonium too high and the empty ones too low, so the real gap may be much wider than r²SCAN's.", "r²SCAN+rVV10 can choose the wrong magnetic order, or give one to a crystal that really has none."], "caution": "Some of these results are doubtful; see the notes after them.", "structure": {"cell": {"a": 7.316, "b": 12.595, "c": 7.171, "beta": 109.82}, "sites": [["Na", "4g", 0, 0.17, 0], ["U", "2c", 0, 0, 0.5], ["Pu", "4h", 0, 0.3358, 0.5], ["Se", "4i", 0.2468, 0, 0.2656], ["Se", "8j", 0.2395, 0.1634, 0.7311]], "relaxed_in": "r²SCAN+rVV10", "starting_structure": "a calculated one from the Alexandria database"}, "values": {"sites": {"Na": {"Vzz_1e21_V_per_m2": -0.083, "asymmetry": 0.31, "Vzz_axis": "at 21° to its shortest bond (to Se)", "isotope": "23Na", "quadrupole_coupling_size_MHz": 0.209, "highest_NQR_line_MHz": 0.106}, "U": {"Vzz_1e21_V_per_m2": null}, "Pu": {"Vzz_1e21_V_per_m2": null}, "Se1": {"Vzz_1e21_V_per_m2": -2.31, "asymmetry": 0.24}, "Se2": {"Vzz_1e21_V_per_m2": -1.2, "asymmetry": 0.74}}}, "ground_state": {"method": "r²SCAN+rVV10", "program": "dft", "energy_above_hull_meV_per_atom": 31, "magnetic_order": "ferromagnetic", "kind_of_order_is_decided_in_this_method": false}, "notes_on_the_results": {"notes": ["In 10²¹ V/m², Vzz comes out as −12.0 (asymmetry 0.97) at U and +12.7 (asymmetry 0.21) at Pu. That isn't given as a value, since the f shell may be partly filled, and this calculation can't be relied on for which of its orbitals are filled.", "Where the asymmetry is near 1, Vzz's sign and axis say little.", "The remaining notes are on the crystal's structure and ground state.", "The magnetic order is undecided, since the states that were compared may fill their orbitals differently."]}, "run_times": {"this_property": ["r²SCAN+rVV10 single point with electric field gradients (11 atoms, 150 k-points, spin-polarised): 8.1 min on 16 vCPUs (Intel Xeon)."]}}